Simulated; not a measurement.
{"formula": "Al2SiO5", "space_group": "Pnma", "property": "point defect", "of": {"defect": "F on O's site", "site": ["O", "4c", 0.0017, 0.25, 0.5231]}, "method": {"name": "r²SCAN supercell at one k-point, searched from several starting structures in PBEsol, corrected for its size, and set against HSE06's band edges", "program": "VASP 6.6.1, with our DFT code for the band edges and the permittivity, and pydefect 0.10.1 for the correction"}, "notes": ["The remaining notes are on the crystal's structure and ground state.", "The gap in r²SCAN is typically 20 to 30% too narrow, by our tests."], "caution": "Some of these results are doubtful; see the notes after them.", "structure": {"cell": {"a": 7.68, "b": 5.767, "c": 7.499}, "sites": [["Al", "4a", 0, 0, 0], ["Al", "4c", 0.1549, 0.25, 0.3575], ["Si", "4c", 0.3403, 0.25, 0.8464], ["O", "4c", 0.0017, 0.25, 0.5231], ["O", "4c", 0.0665, 0.25, 0.1431], ["O", "4c", 0.4091, 0.25, 0.6399], ["O", "8d", 0.2227, 0.0143, 0.8742]], "relaxed_in": "r²SCAN", "starting_structure": "a measured one from the Crystallography Open Database"}, "values": {"host_band_gap_eV": 7.07, "stable_charges": [1, -1], "transition_levels": [{"charges": "+1/-1", "above_valence_band_eV": 5.3, "below_conduction_band_eV": 1.77}], "formation_energy_with_fermi_level_at_valence_band_top_eV": {"+1": -2.78, "0": 2.96, "-1": 7.82}, "formation_energy_with_fermi_level_in_mid_gap_eV": 0.76, "growth_for_these_energies": {"favours_the_defect": "most", "chemical_potentials_from_elements_at_0_K_eV": {"F": -4.89, "O": -4.54}, "in_equilibrium_with": ["elemental Si", "solid Al₂O₃ from the Materials Project", "solid Al₂SiO₄F₂ from the Materials Project"]}, "capture_of_a_carrier": {"charge_before": -1, "captures": "hole", "zero_phonon_line_eV": 4.87, "relaxation_energy_eV": 1.74, "mean_phonon_energy_meV": 68, "huang_rhys_factor": 25.6, "classical_barrier_to_nonradiative_capture_eV": 1.41, "emission_peak_if_radiative_eV": 3.13, "emission_width_at_300_K_eV": 0.87}}, "ground_state": {"method": "r²SCAN", "program": "our DFT code", "energy_above_hull_meV_per_atom": 0, "magnetic_order": "none"}, "notes_on_the_results": {"notes": ["Charges from +1 to −1 were calculated, in a supercell of 64 atoms whose images lie 9.5 Å apart. There, at one mean-value k-point, away from Γ, VASP relaxed 14 defect structures with PBEsol, and then, with r²SCAN, the best at each charge that the defect held. A relaxation stops, often at its first step in the second functional, once it is predicted to gain under 4 meV more in the first or 8 meV in the second, and that gain is counted. One that runs out of steps may have up to 50 meV left. The size correction (after Kumagai and Oba) uses a static permittivity of 6.5 to 7.5 by axis. Of three sites it is on the one that is lowest at a charge of +1, by 0.29 and 0.73 eV in PBEsol. Its other charges were started only there, and on another site its levels may differ. Of the four sites that O has, only three were calculated.", "Aligned by the mean electrostatic potential, HSE06's valence-band top lies 0.90 eV below r²SCAN's, and its conduction-band bottom 0.20 eV above r²SCAN's, whose gap is 5.97 eV with the supercell's settings. Unless it is said below, a deep level stays put while those edges move, so its depth changes by that edge's shift.", "The level (+1/−1) takes more than one electron at once (negative U), and there the charge 0 lies 0.43 eV higher.", "At a charge of +1, it has 1 Si at 1.71 Å and 1 Al at 1.86 Å, where O had 1 Si at 1.58 Å and 1 Al at 1.71 Å. At a charge of −1, it has 1 Al at 1.68 Å, where O had 1 Si at 1.58 Å and 1 Al at 1.71 Å (of which 1 Si is now 3.16 Å away), and lies 0.3 Å off the site, and one Si atom has moved 1.3 Å away from the defect's site.", "At a charge of −1 the defect can capture a hole from the valence-band top, which frees 4.87 eV. The atoms then move, by 3.2 amu^½ Å in mass-weighted distance, and give 1.74 eV to phonons, so the emission peaks at 3.13 eV. Of that relaxation, 0.31 eV is the correction for the cell's size, mostly for the ions' polarisation beyond it. The motion and its forces are only those within the cell. By the forces that set off that motion, the phonons' mean energy is 68 meV, and so the Huang–Rhys factor is 26. That makes the band 0.81 eV wide at half its height in the cold, and 0.87 eV at 300 K. The two states' parabolas cross 1.4 eV up, which is the classical barrier to capture without light. Any error in HSE06's gap passes into these energies. This capture is at the level (0/−1), 4.87 eV above the valence-band top and 2.20 eV below the conduction-band bottom. That isn't among the levels above, since the state at a charge of 0 misses being stable by 0.43 eV where it comes nearest. In that state, with one unpaired electron and 48% of the atoms' spin on one Si, it has 1 Al at 1.67 Å, where O had 1 Si at 1.58 Å and 1 Al at 1.71 Å (of which 1 Si is now 2.75 Å away), and one Si atom has moved 1.0 Å away from the defect's site. Stiff modes rule the phonons' mean energy, so the Huang–Rhys factor is a lower bound. The hole is taken from its band's edge, though by this method it first traps itself in this crystal, by 1.06 eV, which would lower the zero-phonon line by as much. In our tests in GaN, this method's emission peaks were 0.15 to 0.9 eV too low.", "F₂ and O₂ are taken as no richer than at 1000 K and 1 bar, and all else is at 0 K. With the Fermi level less than 2.78 eV above the valence-band top its energy is below zero, so it would form until it had pushed the Fermi level back.", "Only the nearest neighbours are listed, so longer bonds may be left out. HSE06 often makes so wide a gap too narrow, by a few tenths of an eV or, in the widest, by over 2 eV, so levels may lie further from one edge or both than is given, and one just inside the true gap may be missed. The edges' error also passes into the formation energies of charged states, and of those with a shallow or localised carrier.", "Another form of this crystal is 5 meV per atom lower, so this one may be unstable to a distortion that this supercell can't hold."], "on_the_method": {"known_error": "Twenty donors' levels were 0.15 eV from measured ones on average, but the seven deeper than 0.1 eV were 0.4 off and the worst 1.4; formation energies were 0.5 eV off for Schottky and Frenkel pairs, nearly all in halides, and a like calculation of neutral oxygen vacancies was 0.8 eV off."}}, "run_times": {"this_property": ["Our DFT code, r²SCAN single point (32 atoms, 36 k-points): 11 s on 4 vCPUs (AMD EPYC).", "Our DFT code, HSE06 single point with band energies (32 atoms, 16 k-points, bands at 2 k-points): 62 s on 16 vCPUs (AMD EPYC).", "Our DFT code, r²SCAN single point with band energies (32 atoms, 54 k-points, bands at 4 k-points): 15 s on 4 vCPUs (AMD EPYC).", "Our DFT code, r²SCAN DFPT Γ-point phonons, permittivity and Born charges with their ground state (32 atoms, 36 k-points, further k-points of its own for the field's response): 47 s on 16 vCPUs (AMD EPYC).", "pydefect, finite-size charge corrections, 14 runs: 1 to 2 s each on 4 vCPUs (Intel Xeon), summing to 26 s.", "Its runs, timed or not, include those on the perfect crystal, and any on an element, but not those behind its hull of competing phases."]}}